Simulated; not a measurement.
{"formula": "Y(CN2)F", "space_group": "Cmcm", "property": "lattice thermal conductivity", "of": {"temperature_K": 300}, "method": {"name": "the phonons' Boltzmann equation with three-phonon, four-phonon and isotope scattering, and wave-like tunnelling between branches, on forces from r²SCAN", "program": "The DFT code, phono3py 4.13 and FourPhonon 1.3, with our own scripts for the force constants", "known_error": "In our test of r²SCAN near 300 K on 44 crystals that are bonded in three dimensions, it lay typically 13% above single crystals' measured values and 50% above polycrystals', and one in ten was off by a factor of 2."}, "notes": ["The crystal is taken as perfectly ordered, and any mixing of its elements on one kind of site, as in a solid solution, would usually lower the conductivity, and greatly if their masses differ widely.", "The conductivity is a mean over directions, for the perfect lattice as it is at 0 K, whether or not that survives to this temperature.", "The force constants were fitted to the forces in 128 randomly displaced supercells, with Born charges found by perturbation theory with r²SCAN.", "The strongest bonds set the cubic forces' share, which says little of a loosely held atom.", "The carriers' medians are weighted by the heat that each mode carries, and that of the free path needn't be the product of the other two. These medians follow whichever modes still carry the heat, so more scattering can raise them.", "Branches are counted from the lowest at each wavevector.", "The phonons' mesh has 910 wavevectors, and a listed mode's share of the heat is that of all its equivalent wavevectors together. The modes nearest Γ also stand for the longer waves that the mesh misses, so their shares, and those of the lowest frequencies, depend on the mesh.", "Tunnelling between branches is in the conductivity, and is left out of the shares of the heat and of the medians.", "Wavevectors q are in the reciprocal axes of the conventional cell. After ≡ comes the shortest equivalent one.", "The remaining notes are on the crystal's structure and ground state.", "The gap in r²SCAN is typically 20 to 30% too narrow, by our tests."], "structure": {"cell": {"a": 3.49, "b": 9.076, "c": 7.433}, "sites": [["Y", "4c", 0, 0.2688, 0.25], ["C", "4a", 0, 0, 0], ["N", "8f", 0, 0.127, 0.5543], ["F", "4c", 0, 0.612, 0.25]], "relaxed_in": "r²SCAN", "starting_structure": "a calculated one from the Alexandria database"}, "values": {"conductivity_W_per_m_K": 7.0, "conductivity_by_axis_W_per_m_K": {"a": 9.6, "b": 4.8, "c": 6.7}, "isotopically_pure_conductivity_W_per_m_K": 7.0, "conductivity_in_100_nm_grains_W_per_m_K": 5.3, "conductivity_by_axis_within_one_100_nm_grain_W_per_m_K": {"a": 6.9, "b": 3.6, "c": 5.3}, "frequency_below_which_heat_is_carried_in_100_nm_grains_cm-1": {"50%": 111, "90%": 267}, "percent_of_heat_by_the_lowest_three_branches_in_100_nm_grains": 54, "lattice_thermal_diffusivity_mm2_per_s": 2.8, "isochoric_heat_capacity_MJ_per_m3_K": 2.47, "heat_carriers": {"median_free_path_nm": 18, "median_speed_km_per_s": 3.4, "median_lifetime_ps": 4.9, "percent_of_heat_capacity_that_carries_half_the_heat": 1.8}, "frequency_below_which_heat_is_carried_cm-1": {"50%": 90, "90%": 242}, "percent_of_heat_by_frequency_cm-1": {"0 to 50": 18, "50 to 100": 36, "100 to 150": 18, "150 to 200": 12, "200 to 250": 7, "250 to 300": 5, "over 300": 5}, "percent_of_heat_by_branch": {"1": 20, "2": 19, "3": 25, "4": 6, "5": 9, "6": 6, "7 to 30": 15}, "modes_that_carry_the_most_heat": [{"branch": 3, "at": "q = (1/13, 0, 0)", "equivalent_wavevectors": 2, "frequency_cm-1": 51, "speed_km_per_s": 6.9, "lifetime_ps": 46, "percent_of_heat": 4.9}, {"branch": 3, "at": "q = (1/13, 1/5, 0)", "equivalent_wavevectors": 4, "frequency_cm-1": 62, "speed_km_per_s": 6.1, "lifetime_ps": 17, "percent_of_heat": 2.4}, {"branch": 3, "at": "q = (1/13, 1/5, 1/7)", "equivalent_wavevectors": 8, "frequency_cm-1": 76, "speed_km_per_s": 6.1, "lifetime_ps": 8.4, "percent_of_heat": 2.0}, {"branch": 3, "at": "q = (1/13, 0, 1/7)", "equivalent_wavevectors": 4, "frequency_cm-1": 66, "speed_km_per_s": 6.7, "lifetime_ps": 10, "percent_of_heat": 1.7}, {"branch": 1, "at": "q = (0, 1/5, 1/7)", "equivalent_wavevectors": 4, "frequency_cm-1": 30, "speed_km_per_s": 3.0, "lifetime_ps": 42, "percent_of_heat": 1.4}, {"branch": 2, "at": "q = (1/13, 0, 1/7)", "equivalent_wavevectors": 4, "frequency_cm-1": 36, "speed_km_per_s": 3.6, "lifetime_ps": 29, "percent_of_heat": 1.4}, {"branch": 2, "at": "q = (1/13, 1/5, 1/7)", "equivalent_wavevectors": 8, "frequency_cm-1": 46, "speed_km_per_s": 3.7, "lifetime_ps": 16, "percent_of_heat": 1.4}, {"branch": 3, "at": "q = (0, 1/5, 1/7)", "equivalent_wavevectors": 4, "frequency_cm-1": 58, "speed_km_per_s": 5.8, "lifetime_ps": 11, "percent_of_heat": 1.3}], "heat_capacity_weighted_anharmonic_linewidth_percent_of_frequency": 1.8, "cubic_forces_at_classical_thermal_displacements_percent_of_harmonic": 15, "four_phonon_percent_of_heat_carrying_phonons_scattering": 7, "tunnelling_percent_of_conductivity": 5}, "ground_state": {"method": "r²SCAN", "program": "dft", "energy_above_hull_meV_per_atom": 17, "magnetic_order": "none"}, "notes_on_the_results": {"notes": ["The conductivity would be 7% higher without four-phonon scattering, and unchanged in the relaxation-time approximation.", "Our own correction for the longest sound waves, which phono3py's mesh samples poorly, gives 11% of the conductivity.", "The grains' walls are taken to scatter every phonon. The conductivity in grains includes 0.34 W/(m K) of tunnelling, which was calculated again with the walls' scattering added to the modes' widths. The values by axis within one grain include tunnelling.", "Tunnelling isn't calculated again for the mean values without four-phonon scattering and with one isotope of each element, but is held at 0.34 W/(m K).", "By the fitted force constants, the lowest optical mode at Γ is 131 cm⁻¹, moving the atoms mostly along a, with 90% of its kinetic energy on Y; and the lowest mode of the waves that double the cell, at the zone-boundary point q = (1, 0, 0) ≡ (0, 1, 0), is 76 cm⁻¹, moving the atoms mostly along b, with 69% of its kinetic energy on Y and 21% on F. A mode can be low because its atoms are heavy, so these shares needn't show which atom is held most loosely.", "A separate calculation of its harmonic spectrum, by frozen waves, found no imaginary mode at its own wavevectors."]}, "run_times": {"this_property": ["Drawing of randomly displaced supercells: 1 s on 4 vCPUs (AMD EPYC).", "r²SCAN single point, 128 runs: from 6 s (30 atoms, 8 k-points) to 48 s (50 atoms, 2×2×2 k-mesh) on 4 vCPUs, summing to 28 min.", "r²SCAN single point, 4 runs (50 atoms, 12 k-points): 7 to 12 s each on 16 vCPUs, summing to 37 s.", "r²SCAN DFPT permittivity and Born charges with their ground state (10 atoms, 80 k-points, further k-points of its own for the field's response): 11 s on 16 vCPUs (AMD EPYC).", "phono3py and FourPhonon, phonon Boltzmann transport with three-phonon scattering and randomly sampled four-phonon processes, after a fit of force constants to given forces (10 atoms, 910 three-phonon q-points): 3.1 min on 16 vCPUs (AMD EPYC).", "Together these used 2.9 vCPU-hours."]}}